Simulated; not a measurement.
{"formula": "CuMn2(PO4)3", "space_group": "P-1", "property": "magnetic ground state among collinear orders", "method": {"name": "r²SCAN+U (U = 1.7 eV on Mn)", "program": "dft", "known_error": "On oxides and halides with a U in our tests, it told rightly whether a magnet has a net moment or is an antiferromagnet in 158 of 184, missed measured ordered moments by 0.3 μB on average, and gave an order to 10 of 11 that really have none. Its competing phases and elements may have used any of our builds. Put on one zero, their energies agreed within 0.13 meV per atom in nine of ten, but about one magnetic run in fifty ended in another state."}, "notes": ["The moments are spins alone, and a site's is that within a sphere whose radius is about 0.4 of its atom's shortest bond.", "A label such as Cu1 counts that element's sites, in the structure's order.", "r²SCAN binds monovalent Cu in oxides too weakly against divalent Cu and the metal, by about 0.1 eV for each Cu atom in our test against measurement. So it makes Cu₂O unstable against CuO and Cu, though the real one is stable."], "caution": "Some of these results are doubtful; see the notes after them.", "values": {"magnetic_order": "ferrimagnetic", "kind_of_order_is_decided_in_this_method": false, "net_moment_μB_per_formula_unit": 6.0, "magnetisation_T": 0.34, "site_moments_μB": {"Cu1": -0.7, "Cu2": -0.74, "Mn1": 3.3, "Mn2": 2.53, "O1": 0.04, "O4": -0.07, "O5": -0.07, "O8": -0.05, "O9": -0.03}, "list_of_orders": [{"order": "spins opposed in half of the Cu1–Mn2 pairs at 2.96 Å, all of the Cu2–Mn1 pairs at 3.02 Å and all of the Cu2–Mn2 pairs at 4.79 Å", "energy_meV_per_magnetic_atom": -4.1}, {"order": "spins opposed in none of the Cu1–Mn2 pairs at 2.96 Å, half of the Cu2–Mn1 pairs at 3.02 Å and half of the Cu2–Mn2 pairs at 4.79 Å", "energy_meV_per_magnetic_atom": -4.1}, {"order": "the ground state's order (spins opposed in all of the Cu1–Mn2 pairs at 2.96 Å, all of the Cu2–Mn1 pairs at 3.02 Å and all of the Cu2–Mn2 pairs at 4.79 Å)", "energy_meV_per_magnetic_atom": -3.6}, {"order": "parallel spins", "energy_meV_per_magnetic_atom": 0}]}, "structure": {"cell": {"a": 8.079, "b": 8.349, "c": 8.337, "alpha": 60.44, "beta": 87.27, "gamma": 61.28}, "sites": [["Cu", "1a", 0, 0, 0], ["Cu", "1f", 0.5, 0, 0.5], ["Mn", "2i", 0.0603, 0.2952, 0.3524], ["Mn", "2i", 0.4304, 0.7166, 0.1385], ["P", "2i", 0.2427, 0.1985, 0.0469], ["P", "2i", 0.2754, 0.4662, 0.4762], ["P", "2i", 0.2601, 0.7701, 0.7624], ["O", "2i", 0.073, 0.3944, 0.8837], ["O", "2i", 0.0944, 0.6327, 0.4916], ["O", "2i", 0.0552, 0.8366, 0.689], ["O", "2i", 0.223, -0.0012, 0.094], ["O", "2i", 0.2371, 0.8308, 0.9179], ["O", "2i", 0.2936, 0.5903, 0.2722], ["O", "2i", 0.2531, 0.1974, 0.2318], ["O", "2i", 0.2625, 0.2814, 0.4889], ["O", "2i", 0.3345, 0.8908, 0.6063], ["O", "2i", 0.4445, 0.1518, 0.0146], ["O", "2i", 0.4547, 0.3491, 0.6336], ["O", "2i", 0.392, 0.5234, 0.8649]], "relaxed_in": "r²SCAN+U (U = 1.7 eV on Mn)", "starting_structure": "a calculated one from the Materials Project"}, "ground_state": {"method": "r²SCAN+U", "program": "dft", "energy_above_hull_meV_per_atom": 50}, "notes_on_the_results": {"notes": ["By their coarse meshes of k-points, the list's energies can be several meV off.", "The crystal's relaxation moved far from the starting structure.", "The magnetic order is undecided, since the lowest states are too close to rank with confidence. One of them has opposed spins and no net moment, and the values are for another. Spins are opposed in all of the Cu1–Mn2 pairs at 2.97 Å and in all of the Cu2–Mn1 pairs at 3.04 Å.", "No state is clearly lower than this one, of those found from 62 collinear starts. The list's distances and energies, per Cu or Mn atom, are from rougher runs with fewer k-points, on the structure relaxed from parallel spins. With the two compared states relaxed and with the full k-points, this state lies 3.9 meV per Cu or Mn atom below parallel spins. The gap depends on the order: in r²SCAN+U and on the same k-points, another state, with opposed spins and no net moment, has a gap that is 0.06 eV wider. The list leaves out further states, from −3.2 up.", "The electrons with a U may settle in several states, and this is the lowest that a search found in this cell.", "The crystal has moments on Cu, which has no U, and in our tests on such compounds the gap in r²SCAN+U was typically a third of HSE06's."]}}